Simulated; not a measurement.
{"formula": "BaTiO3", "space_group": "P4mm", "property": "point defect", "of": {"defect": "Mo on Ba's site"}, "method": {"name": "HSE06 supercell at one k-point, with the atoms relaxed from where r²SCAN left them after a search in PBEsol, and corrected for its size, with r²SCAN's changes of energy in a larger supercell of 130 atoms", "program": "VASP 6.6.1, with our DFT code for the band gap and the permittivities, and pydefect 0.10.1 for the correction", "known_error": "Twelve levels of V to Ni in five semiconductors, none an oxide or halide, lay 0.2 eV too near the valence band on average and up to 0.75; those tests had no larger supercell, no relaxation in the hybrid and no 4d or 5d guest. This method failed a later check on impurities of many sorts, though it would have passed without the cases in Ge. It missed 11 of 52 measured levels, and we allowed at most a fifth. With each missed one put at a band edge, it was off by 17% of the gap on average, and a guess of mid-gap by 24%. That leaves out 54 more, which it hadn't settled or hadn't been run for. Of the 33 in hosts other than Ge it missed 2, and was off by 9%, against that guess's 24%."}, "notes": ["Charges from +4 to +2 were calculated, in a supercell of 60 atoms whose images lie 9.8 Å apart. There, at one mean-value k-point, away from Γ, VASP relaxed 20 defect structures with PBEsol, and then, with r²SCAN, the best at each charge that the defect held. A relaxation stops, often at its first step in the second functional, once it is predicted to gain under 4 meV more in the first or 8 meV in the second, and that gain is counted. One that runs out of steps may have up to 50 meV left. The size correction (after Kumagai and Oba) uses a static permittivity taken as 21 to over 200 by axis. In our DFT code's perturbation theory with r²SCAN a polar vibration is imaginary, at 129i cm⁻¹, so the crystal has no static permittivity of its own, and that vibration is taken as real and very soft.", "Where Mo has a partly filled d or f shell, its levels are less sure, since its starting structures and spins come from semilocal functionals, and a hybrid too can misplace such a shell.", "Each charge's spin was chosen at a k-point that splits degenerate levels, and in PBEsol unless another came close there, so a higher one may be the true one. Only the nearest neighbours are listed, so longer bonds may be left out.", "In such a compound of Ti, HSE06's gap may be too wide as well as too narrow, and the levels' depths err with it.", "The remaining notes are on the crystal's structure and ground state.", "The gap in r²SCAN is typically 20 to 30% too narrow, by our tests."], "caution": "Some of these results are doubtful; see the notes after them.", "values": {"host_band_gap_eV": 3.35, "stable_charges": null, "transition_levels": [{"charges": "+4/+3", "above_valence_band_eV": 1.77, "below_conduction_band_eV": 1.58}, {"charges": "+3/+2", "above_valence_band_eV": 2.08, "below_conduction_band_eV": 1.28}, {"charges": "+2/+1", "above_valence_band_eV": null, "below_conduction_band_eV": null}, {"charges": "+1/0", "above_valence_band_eV": null, "below_conduction_band_eV": null}], "capture_of_a_carrier": {"charge_before": 3, "captures": "hole", "zero_phonon_line_eV": 1.77, "relaxation_energy_eV": 0.85, "mean_phonon_energy_meV": 74, "huang_rhys_factor": 11.6, "classical_barrier_to_nonradiative_capture_eV": 0.25, "emission_peak_if_radiative_eV": 0.92, "emission_width_at_300_K_eV": 0.63}}, "structure": {"cell": {"a": 3.972, "c": 4.113}, "sites": [["Ba", "1a", 0, 0, 0], ["Ti", "1b", 0.5, 0.5, 0.4819], ["O", "1b", 0.5, 0.5, 0.0391], ["O", "2c", 0.5, 0, 0.5222]], "relaxed_in": "r²SCAN", "starting_structure": "a measured one from the Crystallography Open Database"}, "ground_state": {"method": "r²SCAN", "program": "our DFT code", "energy_above_hull_meV_per_atom": 0, "magnetic_order": "none"}, "notes_on_the_results": {"notes": ["By its imaginary polar vibration the perfect crystal would distort at 0 K, and these numbers are for the undistorted form.", "VASP then relaxed the perfect cell and three of the defect's structures in HSE06, on the same lattice. The perfect cell's atoms moved by up to 0.02 Å, which gained 0.09 eV, and the defect's structures were given the same moves beforehand. The valence-band top is the perfect cell's highest level, moved by r²SCAN's step from its k-point to the true top. The gap of 3.35 eV is HSE06's by our DFT code on r²SCAN's structure, plus the 0.04 eV by which relaxing widened it at the cell's k-point.", "With r²SCAN, VASP also relaxed the states that are stable or nearly so in a larger supercell, of 130 atoms whose images lie 12.6 Å apart, and corrected them likewise. That changed their energies by +0.17 eV at +4, +0.13 eV at +3 and −0.11 eV at +2. HSE06 wasn't run in that cell, and its energies at those charges are given the same changes. A still larger cell might move a level by up to as much again, either way.", "As the Fermi level rises through the gap, the defect's charge seems to go from +4 to +3, then +2, then +1, then 0. (+4/+3) lies 1.77 eV above the valence-band top and 1.58 eV below the conduction-band bottom. (+3/+2) lies 2.08 eV above the valence-band top and 1.28 eV below the conduction-band bottom. (+2/+1) isn't settled: at a charge of +1, a further electron may well be held like the one before it, but this method can't show by how much. (+1/0) isn't settled: at a charge of +1, a further electron may well be held like the one before it, but this method can't show by how much. It isn't known whether the defect can turn negative.", "Counting from the valence-band top, the study from r²SCAN's energies, in HSE06's gap of 3.31 eV on r²SCAN's structure, has (+4/+3) at 1.89 eV; (+3/+2) at 1.99 eV; (+2/+1) not settled; (+1/0) not settled. Not all of that study's levels are settled.", "At a charge of +4, it has 5 O at 1.64 to 1.93 Å, where Ba had 12 O at 2.78 to 2.94 Å (of which 7 O are now 3.12 to 3.96 Å away), and lies 1.2 Å off the site, and one O atom has moved 2.7 Å towards the defect's site. At a charge of +3, with one unpaired electron and 84% of the atoms' spin on one Mo, it has 5 O at 1.64 to 2.00 Å, where Ba had 12 O at 2.78 to 2.94 Å (of which 7 O are now 3.11 to 3.93 Å away), and lies 1.1 Å off the site, and one O atom has moved 2.7 Å towards the defect's site. At a charge of +2, with two unpaired electrons and 93% of the atoms' spin on one Mo, it has 6 O at 1.96 to 2.86 Å, where Ba had 12 O at 2.78 to 2.94 Å (of which 6 O are now 3.07 to 3.84 Å away), and lies 1.0 Å off the site.", "The defect's own relaxation in HSE06 gained 0.14 eV at +4, 0.13 eV at +3 and 0.05 eV at +2.", "At a charge of +3 the defect can capture a hole from the valence-band top, which frees 1.77 eV. The atoms then move, by 1.5 amu^½ Å in mass-weighted distance, and give 0.85 eV to phonons, so the emission peaks at 0.92 eV. Of that relaxation, 0.25 eV is the correction for the cell's size, mostly for the ions' polarisation beyond it. The motion and its forces are only those within the cell. By the forces that set off that motion, the phonons' mean energy is 74 meV, and so the Huang–Rhys factor is 12. That makes the band 0.59 eV wide at half its height in the cold, and 0.63 eV at 300 K. The two states' parabolas cross 0.25 eV up, which is the classical barrier to capture without light. Any error in HSE06's gap passes into these energies. Stiff modes rule the phonons' mean energy, so the Huang–Rhys factor is a lower bound. This isn't the light of a transition within Mo's own d or f shells, which wasn't calculated. In our one test, HSE06 put the emission of C in GaN 0.6 eV too low.", "Another form of this crystal is 2 meV per atom lower, so this one may be unstable to a distortion that this supercell can't hold.", "This defect has no settled list of stable charges in HSE06 or DD-RSH-CAM, so the functionals aren't compared on those, or on whether it has donor or acceptor levels. Of the levels that can be compared, (+4/+3) differs most: r²SCAN, HSE06 and DD-RSH-CAM put it 57%, 53% and 49% of the way up their gaps, and differ by 8% of the gap. Levels that aren't settled in r²SCAN, HSE06 or DD-RSH-CAM are left out of this comparison, and the functionals may differ more on those. These results aren't independent: each hybrid starts from r²SCAN's structures and spins and tries no other charge, and r²SCAN takes HSE06's band edges.", "Across a series of dopants on Ba's site in this crystal, r²SCAN, HSE06 and DD-RSH-CAM mostly agree on the trend of the levels that all three give as values. Among 9 dopants, 15 pairs of those levels have the same charges and lie at least 5% of the gap apart in some functional, and all three put 12 of these pairs in the same order. That leaves out any level that one of them doesn't settle, on which they may agree less. On whether a dopant can turn positive, negative, both or neither anywhere in the gap, they agree for 7 of the 7 whose stable charges all three give."]}, "run_times": {"this_property": ["Our DFT code, r²SCAN single point (5 atoms, 128 k-points): 5 s on 4 vCPUs (AMD EPYC).", "Our DFT code, HSE06 single point (5 atoms, 128 k-points): 11 s on 16 vCPUs (AMD EPYC).", "Our DFT code, r²SCAN single point with band energies (5 atoms, 250 k-points, bands at 4 k-points): 5 s on 4 vCPUs (AMD EPYC).", "Our DFT code, r²SCAN DFPT Γ-point phonons, permittivity and Born charges with their ground state (5 atoms, 250 k-points, further k-points of its own for the field's response): 31 s on 4 vCPUs (Intel Xeon).", "pydefect, finite-size charge corrections, 31 runs: 2 to 4 s each on 4 vCPUs, summing to 92 s.", "Its runs, timed or not, include those on the perfect crystal, and the semilocal search for the defect's structures."]}}